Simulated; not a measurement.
{"series": "The resistance of grain boundaries in NiSi (MnP type): twins by 180° about the boundary's normal", "what_changes": "the plane. A member keeps its usual name, which may be another description of the same boundary.", "about": "These values are gathered from the members' own records, and the series may have further members that aren't given here. A pair of members is compared in the methods that have both. The methods disagree on it if two put it in opposite orders, each by more than any stated margin, and it's otherwise too close to tell if one is within that margin. Signs are counted likewise. A percentage is null where the mean size is within the margin. Agreement between methods doesn't show that they're right.", "quantities": [{"quantity": "the specific resistance at 300 K, in fΩ m²", "methods_and_checks": ["Landauer transmission from plane-wave DFT, in r²SCAN, PBEsol and LAK (the meta-GGA of Lebeda, Aschebrock and Kümmel), across one flat, ordered boundary that r²SCAN relaxed from potentials' proposals. The resistance leaves out the perfect crystals' ballistic one. We found no usable measurement of the resistance of a boundary or fault in such a compound. On elemental metals' clean boundaries this method missed its lab check, as in earlier studies, since real polycrystals resisted up to several times as much."], "members": [{"member": "(011) twin boundary", "r²SCAN": 1.83, "PBEsol": 1.77, "LAK": 1.88}, {"member": "(012) twin boundary", "r²SCAN": 1.67, "PBEsol": 1.66, "LAK": 1.66}, {"member": "(013) twin boundary", "r²SCAN": 1.24, "PBEsol": 1.2, "LAK": 1.27}, {"member": "(021) twin boundary", "r²SCAN": 2.51, "PBEsol": 2.35, "LAK": 2.62}, {"member": "(101) twin boundary", "note": "Few or none of the search's random starts led straight to this form, so a lower one may well exist.", "r²SCAN": 1.64, "PBEsol": 1.58, "LAK": 1.71}, {"member": "(102) twin boundary", "r²SCAN": 1.12, "PBEsol": 1.14, "LAK": 1.09}, {"member": "(103) twin boundary", "note": "Few or none of the search's random starts led straight to this form, so a lower one may well exist.", "r²SCAN": 2.22, "PBEsol": 2.11, "LAK": 2.26}, {"member": "(110) twin boundary", "r²SCAN": 1.17, "PBEsol": 1.15, "LAK": 1.18}, {"member": "(111) twin boundary", "r²SCAN": 1.55, "PBEsol": 1.47, "LAK": 1.62}, {"member": "(112) twin boundary", "r²SCAN": 2.05, "PBEsol": 1.98, "LAK": 2.1}, {"member": "(113) twin boundary", "r²SCAN": 2.15, "PBEsol": 2.08, "LAK": 2.21}, {"member": "(120) twin boundary", "r²SCAN": 1.77, "PBEsol": 1.73, "LAK": 1.79}, {"member": "(121) twin boundary", "r²SCAN": 1.66, "PBEsol": 1.62, "LAK": 1.69}, {"member": "(122) twin boundary", "r²SCAN": 1.53, "PBEsol": 1.49, "LAK": 1.57}, {"member": "(201) twin boundary", "r²SCAN": 1.23, "PBEsol": 1.21, "LAK": 1.25}, {"member": "(210) twin boundary", "r²SCAN": 1.25, "PBEsol": 1.17, "LAK": 1.33}, {"member": "(211) twin boundary", "r²SCAN": 1.5, "PBEsol": 1.44, "LAK": 1.55}, {"member": "(212) twin boundary", "r²SCAN": 1.66, "PBEsol": 1.6, "LAK": 1.72}, {"member": "(213) twin boundary", "r²SCAN": 2.48, "PBEsol": 2.38, "LAK": 2.55}, {"member": "(221) twin boundary", "note": "Few or none of the search's random starts led straight to this form, so a lower one may well exist.", "r²SCAN": 1.7, "PBEsol": 1.65, "LAK": 1.74}, {"member": "(301) twin boundary", "note": "In the transmission's longer slab r²SCAN leaves a force of 0.13 eV/Å on a relaxed atom.", "r²SCAN": 1.21, "PBEsol": 1.19, "LAK": 1.25}, {"member": "(310) twin boundary", "r²SCAN": 1.04, "PBEsol": 0.965, "LAK": 1.11}, {"member": "(311) twin boundary", "r²SCAN": 1.91, "PBEsol": 1.86, "LAK": 1.97}, {"member": "(312) twin boundary", "note": "Few or none of the search's random starts led straight to this form, so a lower one may well exist.", "r²SCAN": 2.43, "PBEsol": 2.36, "LAK": 2.49}], "agreement": {"margin": 0.02, "all methods": {"on_each_member's_sign": {"agree": 24, "disagree": 0}, "on_each_pair's_order": {"agree": 254, "disagree": 6, "too_close_to_tell": 16}}, "PBEsol against r²SCAN": {"on_each_member's_sign": {"agree": 24, "disagree": 0}, "on_each_pair's_order": {"agree": 258, "disagree": 1, "too_close_to_tell": 17}, "mean_difference": -0.0569, "mean_absolute_difference_as_percent_of_the_mean_size": 3.5, "mean_absolute_difference_in_changes_between_members_as_percent_of_their_mean_size": 7.8}, "LAK against r²SCAN": {"on_each_member's_sign": {"agree": 24, "disagree": 0}, "on_each_pair's_order": {"agree": 261, "disagree": 1, "too_close_to_tell": 14}, "mean_difference": 0.0454, "mean_absolute_difference_as_percent_of_the_mean_size": 2.9, "mean_absolute_difference_in_changes_between_members_as_percent_of_their_mean_size": 6.5}}}]}